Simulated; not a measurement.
{"formula": "Sr6Fe5O15", "space_group": "P1", "property": "surface energy and band edges", "of": {"face": "(0 0 1)", "terminations": ["O, with O at 0.18 Å and Fe at 0.54 Å beneath it as cut", "O, with Sr at 0.18 Å, Fe at 0.48 Å and O at 0.85 Å beneath it as cut"]}, "method": {"name": "r²SCAN+U (U = 2.5 eV on Fe) on a slab", "program": "dft"}, "notes": ["The slab's two sides differ, so its energy and stress are their means, and any pair of numbers is in the order of the terminations.", "With a U, the d or f electrons at a face may have several states, and no other was sought.", "The slab is bare and stoichiometric. A learned potential (PET-OMat) chose its cut.", "The remaining notes are on the crystal's structure and ground state.", "In our tests on oxides, the gap in r²SCAN with a U missed measured ones by 0.5 eV on average, and was about as often too wide as too narrow.", "r²SCAN+U can choose the wrong magnetic order, or give one to a crystal that really has none.", "With a U, an order of the d orbitals can distort a crystal far more than it really does."], "caution": "Some of these results are doubtful; see the notes after them.", "structure": {"cell": {"a": 7.008, "b": 7.026, "c": 7.058, "alpha": 87.22, "beta": 86.62, "gamma": 87.08}, "sites": [["Sr", "1a", 0, 0, 0], ["Sr", "1a", 0.1242, 0.5338, 0.8096], ["Sr", "1a", 0.2847, 0.3547, 0.3556], ["Sr", "1a", 0.4597, 0.8497, 0.1742], ["Sr", "1a", 0.6401, 0.7094, 0.6351], ["Sr", "1a", 0.8247, 0.1796, 0.4984], ["Fe", "1a", 0.0437, 0.7521, 0.4067], ["Fe", "1a", 0.2386, 0.9519, 0.5923], ["Fe", "1a", 0.4385, 0.1537, 0.7956], ["Fe", "1a", 0.6428, 0.361, 0.9936], ["Fe", "1a", 0.8445, 0.5603, 0.1982], ["O", "1a", 0.1006, 0.6398, 0.1453], ["O", "1a", 0.1438, 0.0167, 0.3359], ["O", "1a", 0.183, 0.203, 0.7189], ["O", "1a", 0.3071, 0.6959, 0.4956], ["O", "1a", 0.3599, 0.8974, 0.8477], ["O", "1a", 0.3915, 0.2174, 0.0446], ["O", "1a", 0.4941, 0.0746, 0.5397], ["O", "1a", 0.4961, 0.4011, 0.7439], ["O", "1a", 0.5924, 0.4904, 0.2489], ["O", "1a", 0.6911, 0.1109, 0.8583], ["O", "1a", 0.7659, 0.6006, 0.9295], ["O", "1a", 0.789, 0.8125, 0.2848], ["O", "1a", 0.8932, 0.3068, 0.1333], ["O", "1a", 0.9439, 0.5016, 0.4873], ["O", "1a", 0.9796, 0.8632, 0.6603]], "relaxed_in": "r²SCAN+U (U = 2.5 eV on Fe)", "starting_structure": "a guess, made by putting other elements into another crystal's structure, and relaxing or resizing it with learned potentials", "slab": {"atoms": 78, "thickness_A": 21.1, "surface_cell": {"a": 7.01, "b": 7.03, "gamma": 87.1}}}, "values": {"mean_surface_energy_J_per_m2": null, "ionisation_energy_eV": null, "electron_affinity_eV": null}, "ground_state": {"method": "r²SCAN+U", "program": "dft", "energy_above_hull_meV_per_atom": 94, "magnetic_order": "ferrimagnetic", "kind_of_order_is_decided_in_this_method": false}, "notes_on_the_results": {"notes": ["Those differ slightly, which adds to the error of any difference between the runs, and can by itself fail a check.", "As cut, the slab has an electric field inside, from a polar cut or from charge that passes between its sides, and it wasn't relaxed. Another termination of this face needn't have one. Such a field tilts a slab's levels, and makes its energy depend on its thickness. So its figures are unreliable, and none is given as a value.", "The cut breaks 20.3 Sr–O (2.38 to 3.05 Å) and 6.1 Fe–O (1.93 to 2.05 Å) bonds per nm², besides 4.1 Sr–O (3.19 to 3.23 Å) contacts, for the two new faces together.", "The remaining notes are on the crystal's structure and ground state.", "The crystal's relaxation began in space group R32 with 26 atoms in the primitive cell, and didn't keep that symmetry.", "The magnetic order is undecided, since the states that were compared may fill their orbitals differently."], "on_the_method": {"known_error": "None applies, since it gives no value."}}, "run_times": {"this_property": ["The learned potential PET-OMat, first guess at the structure, which DFT may not use (26 atoms): 11 s on 4 vCPUs (Intel Xeon).", "The learned potential PET-OMat, screening and relaxations of candidate slabs, 6 runs: from 85 s (at most 96 atoms, 1 face) to 6.7 min (at most 96 atoms, 12 faces) on 16 vCPUs (AMD EPYC), summing to 17 min.", "r²SCAN+U single point, 22 runs (spin-polarised): from 32 s (26 atoms, 80 k-points) to 37 min (104 atoms, 48 k-points, cell with vacuum) on 16 vCPUs, summing to 2.6 h.", "r²SCAN+U single point, with its SCF unconverged, 3 runs (78 atoms, 64 k-points, spin-polarised, cell with vacuum): 71 min to 2.1 h each on 32 vCPUs, summing to 5.0 h.", "r²SCAN+U single point, with its SCF unconverged, 4 runs (78 atoms, 16 k-points, spin-polarised, cell with vacuum): 65 to 92 min each on 16 vCPUs, summing to 4.9 h.", "r²SCAN+U single point, out of memory, 5 runs (78 atoms, spin-polarised, cell with vacuum): from 3 s (16 k-points) to 31 s (64 k-points) on 32 vCPUs, summing to 79 s.", "r²SCAN+U single point, 4 runs (78 atoms, spin-polarised, cell with vacuum): from 66 min (64 k-points) to 4.1 h (16 k-points) on 32 vCPUs (Intel Xeon), summing to 9.5 h.", "r²SCAN+U single point (78 atoms, 16 k-points, spin-polarised, cell with vacuum): 47 min on 16 vCPUs (AMD EPYC).", "r²SCAN+U relaxation in a fixed cell, 5 runs (spin-polarised): from 77 s (26 atoms, 80 k-points, 7 steps) to 23 min (78 atoms, 36 k-points, cell with vacuum, 14 steps) on 16 vCPUs, summing to 47 min.", "r²SCAN+U single point with band energies, 3 runs (spin-polarised): from 18 s (26 atoms, 3×3×3 k-mesh, bands at 1 k-point) to 13 min (78 atoms, 64 k-points, bands at 20 k-points, cell with vacuum) on 16 vCPUs (AMD EPYC), summing to 14 min.", "HSE06 single point with band energies (26 atoms, 3×3×3 k-mesh, bands at 4 k-points, spin-polarised): 2.1 min on 16 vCPUs (AMD EPYC).", "HSE06 single point, with its SCF unconverged (52 atoms, 9 k-points, spin-polarised, cell with vacuum): 6.1 min on 16 vCPUs (AMD EPYC).", "HSE06 single point (52 atoms, 9 k-points, spin-polarised, cell with vacuum): 5.1 h on 16 vCPUs (Intel Xeon).", "Together these used 699 vCPU-hours.", "These runs were for 9 cuts of its faces together."]}}